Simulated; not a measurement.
{"formula": "PdIrBr6", "space_group": "C2/m", "property": "band gap", "method": {"name": "HSE06, without phonons or spin–orbit coupling", "program": "The DFT code (and the DFT code for the ground state's spin–orbit coupling)", "known_error": "In our one test on a magnet of a 4d or 5d metal HSE06's gap was about 2 eV wider than the measured one, and in 44 magnetic insulators of 3d metals it missed by 0.7 eV on average."}, "notes": ["Whether the gap is direct is judged in the zone of the magnetic cell, which is twice as large as the crystal's primitive cell and folds its bands.", "HSE06 with spin–orbit coupling isn't set up here for magnets.", "Spin–orbit coupling, which is left out, may change this gap.", "An atomic sphere holds only a third to three quarters of a 4d or 5d ion's spin.", "The remaining notes are on the crystal's structure and ground state.", "The ground state's two gaps alone don't show whether spin–orbit coupling has inverted the bands.", "Without a U, r²SCAN+rVV10 can turn an insulating oxide or halide with moments into a metal.", "r²SCAN+rVV10 can give a metal moments that are too large, or that the real one lacks, and can choose the wrong order."], "structure": {"cell": {"a": 6.616, "b": 10.69, "c": 6.659, "beta": 114.75}, "sites": [["Pd", "2a", 0, 0, 0], ["Ir", "2d", 0, 0.5, 0.5], ["Br", "4i", 0.2779, 0, 0.7161], ["Br", "8j", 0.2459, 0.1596, 0.2454]], "relaxed_in": "r²SCAN+rVV10", "starting_structure": "a calculated one from the Alexandria database"}, "values": {"band_gap_eV": 0.49, "gap_type": "direct", "least_direct_gap_eV": 0.49, "band_gap_with_spin_orbit_eV": null, "sizes_of_the_largest_moments_within_atomic_spheres_μB": {"Ir": 0.46, "Br": 0.13}}, "ground_state": {"method": "r²SCAN+rVV10", "program": "The DFT code, and the DFT code for spin–orbit coupling, in r²SCAN's locally collinear form", "energy_above_hull_meV_per_atom": 71, "band_gap_eV": 0.0, "band_gap_with_spin_orbit_eV": 0.12, "magnetic_order": "antiferromagnetic"}, "notes_on_the_results": {"notes": ["The remaining notes are on the crystal's structure and ground state.", "In a run with spin–orbit coupling, the spin density nearly cancels within each atom and over the cell, but it doesn't vanish. The magnetic orders were compared without the coupling, which can change which is lowest.", "The run with the coupling has a gap of 0.12 eV, and the ground state has none without it, where one under 0.05 eV counts as none.", "With spin–orbit coupling, Ir's spin density can point many ways within each atom, and r²SCAN has no unique form for that. The run with it takes the locally collinear form, which follows the spin's direction at each point. The gap and Ir's spin can depend strongly on that choice, and on the code. The projected form, which is the DFT code's default and takes only the spin along one axis, tends to give narrower gaps, and the multicollinear form wider ones. None is known to be the most accurate."]}, "run_times": {"this_property": ["HSE06 single point with band energies, 2 runs (16 atoms, 45 k-points, spin-polarised): 82 s (bands at 5 k-points) and 3.4 min (bands at 12 k-points) on 32 vCPUs (Intel Xeon).", "PBEsol+U single point (16 atoms, 9 k-points, spin-polarised): 18 s on 4 vCPUs (Intel Xeon).", "HSE06 single point (16 atoms, 45 k-points, spin-polarised): 83 s on 32 vCPUs (Intel Xeon).", "Together these used 3.3 vCPU-hours."]}}